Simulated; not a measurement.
{"formula": "Ti4V9", "space_group": "R-3m", "property": "Bader charges", "method": {"name": "r²SCAN, with Bader's analysis of the density", "program": "our DFT code", "known_error": "In our tests on over 100 crystals, our DFT code's and VASP's mean charges of an element differed by 0.01 e in the median, and by about 0.3 e at most, in perchlorates, where our DFT code's match a calculation with all the electrons."}, "notes": ["Sites are numbered by element in the order of the structure's list, and are given only where an element's atoms differ by 0.05 e or more.", "A Bader charge is not an oxidation state: in a salt it's usually smaller, and in an alloy it also counts how the atoms share the space.", "Our own script averages the atoms' charges, and gives any maximum of the density on a bond between two like atoms of a non-metal or metalloid to those atoms.", "Electrons between the atoms, as in an electride, count as an atom's unless the density has a maximum there.", "The remaining notes are on the crystal's structure and ground state.", "r²SCAN can give a metal moments that are too large, or that the real one lacks, and can choose the wrong order."], "values": {"mean_charges_e": {"Ti": 0.98, "V": -0.43}, "charges_of_unlike_sites_e": {"Ti1": 0.85, "Ti2": 1.1, "V1": -0.51, "V2": -0.17, "V3": -0.51}, "mean_basin_volumes_Å3": {"Ti": 12.3, "V": 16.0}}, "structure": {"cell": {"a": 4.875, "c": 28.147}, "sites": [["Ti", "6c", 0, 0, 0.1668], ["Ti", "6c", 0, 0, 0.3511], ["V", "3a", 0, 0, 0], ["V", "6c", 0, 0, 0.4568], ["V", "18h", 0.1654, 0.8346, 0.7427]], "relaxed_in": "r²SCAN", "starting_structure": "a calculated one from the Open Quantum Materials Database"}, "ground_state": {"method": "r²SCAN", "program": "our DFT code", "energy_above_hull_meV_per_atom": 100, "magnetic_order": "ferrimagnetic"}, "run_times": {"this_property": ["Our DFT code, r²SCAN single point with Bader charges (13 atoms, 500 k-points, spin-polarised): 61 s on 16 vCPUs (Intel Xeon)."]}}